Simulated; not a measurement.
{"material": "amorphous As₂₇Te₂₉S₂₇Se₁₇", "family": "infrared chalcogenide glasses", "design": {"base": "As", "second": "Se", "second_percent": 17, "third": "Te", "third_percent": 29, "fourth": "S", "fourth_percent": 27}, "nominal_atomic_percent": {"As": 27.0, "S": 27.0, "Se": 17.0, "Te": 29.0}, "method": "One cell of this glass, which learned potentials quenched from the melt and DFT then relaxed. One cell's values scatter about the glass's. The melts were cooled under a load, which was chosen to bring six trial glasses near their measured densities. So fast a quench leaves more disorder than a real glass has, and the composition may really crystallise or unmix. VASP then calculated the cells in r²SCAN+rVV10 at one k-point, without spin. A cell counts as relaxed if no force is over 0.15 eV/Å. A learned potential proposes how the ions follow a strain or a field, and directions in which it slides are pinned. That can leave one cell's modulus a fifth too high. The moduli are Voigt's averages, an upper bound. Neighbours are counted within 0.4 Å of the sum of their covalent radii but not across four-membered rings, and their means are over the atoms. The mean bond length averages each kind of bond's median. The formation energy is from the elements' crystals and molecules, whose runs had their own cutoff and k-meshes, with no correction. The electrons' responses are plain r²SCAN's. The spectrum is of independent electrons on a finer mesh, with the empty bands raised by HSE06's shift. Tauc's line is fitted where α is 100,000 to 400,000 per cm. The index is at 1550 nm, from that spectrum alone. The index leaves out the defects' absorption, below the Tauc gap or under 0.25 eV in r²SCAN. A nearly gapless cell's index can be a fifth from the others'.", "check_against_measurements": {"summary": "Against measurements on chalcogenide films and glasses, this method's mean error, and its root-mean-square error in a change, were: density 3% low and 4% (32 cases, and 1 with no value); Young's modulus 14% low and 20% (32 cases); index 7% high and 11% (18 cases); dielectric constant κ 4% high and 24% (8 cases, and 2 with no value); Tauc gap 22% low and 29% (27 cases). Over amorphous materials of all sorts, they were 1% high and 2% for 50 bond lengths, and 1% high and 13% for 53 coordination numbers. Between like materials the Tauc gap did no better than predicting no change. There were too few cases to judge dielectric constant κ. No formation energy or thermal conductivity was compared.", "properties": {"density": {"bar": "met", "least_change_taken_as_resolved": "10%"}, "Young's modulus": {"bar": "missed, with an error in a change of 20%, against a bar of 13% and 44% for predicting no change", "least_change_taken_as_resolved": "22%"}, "refractive index": {"bar": "missed, with an error in a change of 11%, against a bar of 3.5% and 22% for predicting no change", "least_change_taken_as_resolved": "13%"}, "mean bond length": {"bar": "missed, with an error in a change of 2.7% among films, against a bar of 2% and 22% for predicting no change", "least_change_taken_as_resolved": "4%"}, "mean coordination number": {"bar": "missed, with an error in a change of 13% (15% among films), against a bar of 10% and 69% for predicting no change", "least_change_taken_as_resolved": "17%"}}, "failed": {"Tauc gap, between like materials": "an error in a change of 29%, against a bar of 9% and 24% for predicting no change"}}, "atoms_in_the_cell": {"As": 28, "S": 28, "Se": 17, "Te": 30}, "density_g_per_cm3": 4.362, "youngs_modulus_gpa": 17.031, "mean_coordination": 2.291, "mean_bond_length_angstrom": 2.452, "formation_energy_ev_per_atom": 0.007, "static_dielectric_constant": 13.172, "refractive_index": 3.089, "tauc_gap_ev": 1.128, "bulk_modulus_gpa": 13.578, "shear_modulus_gpa": 6.596, "electronic_dielectric_constant": 9.001, "hse06_gap_between_levels_at_gamma_ev": 1.193, "failures": [], "structure_from_the_learned_potential": {"cubic_cell_side_angstrom": 14.534, "positions_angstrom": {"As": [[5.101, 1.41, 13.258], [7.764, 3.838, 6.748], [5.143, 11.367, 11.096], [1.718, 4.921, 2.731], [1.981, 12.467, 7.878], [10.729, 5.604, 11.752], [4.712, 7.229, 9.459], [2.97, 9.211, 12.579], [1.234, 11.29, 0.319], [0.078, 0.842, 13.449], [13.863, 10.049, 3.046], [9.929, 6.119, 14.095], [4.061, 14.296, 10.15], [11.856, 8.896, 0.992], [7.834, 3.946, 12.42], [7.703, 11.412, 8.781], [14.116, 9.152, 12.376], [13.137, 5.474, 2.358], [6.326, 11.658, 0.047], [11.539, 6.18, 5.109], [1.182, 7.229, 7.942], [12.679, 12.578, 12.071], [12.003, 0.773, 0.989], [14.013, 3.101, 4.824], [9.323, 13.001, 1.543], [3.496, 10.972, 5.503], [5.614, 2.236, 8.596], [2.862, 4.346, 13.393]], "S": [[13.119, 3.219, 2.751], [14.456, 13.909, 11.691], [1.718, 12.389, 5.656], [4.92, 3.484, 14.153], [5.512, 6.487, 7.464], [13.904, 14.05, 0.656], [4.725, 12.043, 3.882], [9.917, 3.53, 11.59], [2.815, 9.659, 0.27], [14.052, 8.452, 1.379], [6.037, 0.071, 9.119], [1.136, 11.347, 2.567], [1.719, 3.245, 4.353], [5.974, 2.351, 6.351], [9.474, 12.447, 7.824], [3.154, 6.485, 14.091], [11.321, 8.442, 5.243], [3.831, 1.708, 11.348], [4.282, 11.733, 7.442], [3.72, 5.576, 2.855], [11.27, 13.696, 10.698], [8.602, 4.363, 14.523], [6.177, 12.77, 12.547], [13.735, 6.174, 4.419], [2.8, 8.37, 9.101], [10.408, 14.127, 14.436], [12.181, 11.019, 1.83], [14.149, 7.323, 11.096]], "Se": [[8.403, 7.81, 13.36], [0.222, 9.293, 6.979], [4.129, 5.124, 10.45], [7.818, 9.177, 7.804], [1.284, 3.658, 0.542], [10.776, 5.961, 2.841], [7.029, 13.683, 1.198], [2.274, 6.959, 5.804], [2.59, 0.343, 8.282], [5.437, 9.27, 12.304], [7.445, 1.587, 12.671], [2.794, 11.497, 11.677], [8.902, 10.698, 10.734], [6.717, 9.725, 5.796], [12.483, 2.029, 13.509], [7.83, 3.08, 9.02], [11.804, 9.094, 13.114]], "Te": [[9.061, 13.137, 11.505], [12.173, 5.052, 8.587], [5.178, 14.194, 4.889], [5.608, 6.787, 14.306], [14.508, 5.679, 12.964], [8.305, 13.361, 5.895], [8.77, 7.02, 10.632], [5.613, 8.679, 1.823], [11.705, 14.199, 4.39], [12.26, 8.864, 7.445], [12.316, 11.869, 5.804], [4.684, 1.269, 2.688], [2.153, 4.208, 9.08], [13.623, 10.774, 10.31], [2.151, 0.444, 2.106], [14.317, 0.499, 4.613], [8.625, 2.374, 3.155], [6.487, 4.208, 3.284], [2.89, 13.356, 14.467], [7.596, 6.371, 4.538], [13.481, 13.156, 7.93], [14.349, 1.76, 8.522], [11.627, 2.339, 8.58], [8.381, 11.03, 4.378], [9.845, 2.571, 5.665], [3.875, 5.082, 6.378], [9.717, 6.094, 8.008], [8.889, 10.783, 0.146], [0.085, 3.499, 11.04], [8.22, 8.102, 2.433]]}}, "structure_relaxed_by_dft": {"cubic_cell_side_angstrom": 14.595, "positions_angstrom": {"As": [[5.268, 1.142, 13.479], [7.63, 3.748, 6.906], [5.137, 11.369, 11.231], [2.012, 5.376, 2.289], [2.232, 12.455, 8.055], [10.627, 5.678, 11.986], [4.547, 7.238, 9.327], [2.895, 9.136, 12.593], [1.341, 11.272, 0.286], [0.172, 0.816, 13.38], [14.03, 10.101, 2.946], [9.637, 6.281, 14.284], [4.19, 14.23, 10.379], [11.919, 9.023, 0.969], [7.803, 3.822, 12.751], [7.894, 11.28, 8.813], [13.935, 9.211, 12.343], [12.523, 5.886, 2.083], [6.349, 11.746, 0.229], [12.132, 6.588, 5.362], [0.881, 7.314, 7.994], [12.743, 12.758, 12.073], [12.178, 0.805, 0.862], [14.057, 3.608, 4.207], [9.472, 13.021, 1.544], [3.443, 11.059, 5.48], [5.447, 2.172, 8.803], [3.437, 4.2, 13.346]], "S": [[13.369, 3.769, 2.064], [14.549, 14.03, 11.575], [1.772, 12.574, 5.858], [5.077, 3.177, 14.537], [5.225, 6.645, 7.248], [14.007, 14.068, 0.476], [4.745, 12.127, 3.978], [9.89, 3.558, 11.913], [2.812, 9.524, 0.256], [14.173, 8.697, 1.077], [6.107, 0.037, 9.286], [1.215, 11.436, 2.533], [1.729, 3.699, 3.864], [5.72, 2.436, 6.562], [9.668, 12.285, 7.852], [4.222, 6.36, 13.531], [11.382, 8.704, 5.347], [3.948, 1.581, 11.634], [4.32, 11.609, 7.509], [4.166, 5.364, 2.561], [11.247, 13.655, 10.63], [8.657, 4.349, 0.236], [6.241, 12.718, 12.692], [13.804, 6.717, 3.756], [2.581, 8.315, 9.186], [10.481, 14.24, 14.492], [12.232, 11.098, 1.906], [13.852, 7.452, 10.966]], "Se": [[7.75, 7.619, 13.562], [0.113, 9.473, 7.034], [4.059, 5.042, 10.175], [8.012, 9.041, 7.814], [1.542, 4.025, 0.206], [10.657, 5.709, 3.646], [7.158, 13.734, 1.336], [1.89, 7.015, 5.812], [2.603, 0.268, 8.692], [5.304, 9.19, 12.293], [7.601, 1.445, 12.873], [2.751, 11.428, 11.714], [9.007, 10.564, 10.824], [6.759, 9.598, 5.887], [12.656, 2.022, 13.389], [7.579, 3.211, 9.251], [11.639, 9.291, 13.172]], "Te": [[9.119, 13.012, 11.573], [12.222, 4.702, 9.038], [5.203, 14.244, 5.065], [5.91, 6.539, 0.735], [0.303, 5.965, 12.746], [8.305, 13.288, 6.077], [8.811, 6.872, 10.493], [5.691, 8.95, 2.147], [11.846, 14.508, 4.002], [12.215, 9.371, 7.549], [12.357, 12.219, 5.398], [4.718, 1.278, 2.868], [1.972, 4.306, 8.951], [13.637, 10.909, 10.371], [2.317, 0.432, 1.921], [14.424, 0.979, 4.106], [9.144, 2.216, 3.536], [6.919, 3.86, 3.584], [3.06, 13.273, 14.466], [7.464, 6.316, 4.765], [13.576, 13.357, 7.736], [13.336, 1.43, 7.496], [11.492, 2.092, 9.527], [8.349, 11.034, 4.491], [9.722, 2.214, 6.265], [3.626, 5.176, 6.214], [9.872, 5.813, 8.062], [8.851, 10.775, 0.255], [0.264, 3.71, 11.208], [8.238, 7.992, 2.691]]}}, "run_times": ["melt and quench on a learned NEP in LAMMPS, and an anneal on PET-MAD-S 1.6, 6 runs (97 to 103 atoms): 981 to 1,381 s each on 4 vCPUs (AMD EPYC).", "r²SCAN+rVV10 relaxation in VASP, 6 runs (97 to 103 atoms): 823 to 4,150 s each on 16 vCPUs (AMD EPYC, Intel Xeon).", "r²SCAN response to a field in VASP, 3 runs (97 to 103 atoms): 1,372 to 3,245 s each on 16 vCPUs (AMD EPYC, Intel Xeon).", "r²SCAN+rVV10 force constants in VASP, 3 runs (97 to 103 atoms): 510 to 738 s each on 16 vCPUs (AMD EPYC, Intel Xeon).", "r²SCAN+rVV10 elastic constants in VASP, 5 runs (97 to 103 atoms): 856 to 1,367 s each on 16 vCPUs (AMD EPYC, Intel Xeon).", "HSE06 levels in VASP, 4 runs (97 to 103 atoms): 167 to 310 s each on 16 vCPUs (AMD EPYC, Intel Xeon).", "r²SCAN optical spectrum in VASP, 4 runs (97 to 103 atoms): 589 to 1,054 s each on 16 vCPUs (AMD EPYC, Intel Xeon).", "r²SCAN response to a field in VASP, with no result: 111 s on 16 vCPUs (AMD EPYC).", "r²SCAN+rVV10 elastic constants in VASP, with no result: 553 s on 16 vCPUs (Intel Xeon)."]}